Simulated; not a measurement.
{"formula": "Ni2Pt8Au", "space_group": "C2/m", "property": "Bader charges", "method": {"name": "r²SCAN, with Bader's analysis of the density", "program": "our DFT code", "known_error": "In our tests on over 100 crystals, our DFT code's and VASP's mean charges of an element differed by 0.01 e in the median, and by about 0.3 e at most, in perchlorates, where our DFT code's match a calculation with all the electrons."}, "notes": ["Sites are numbered by element in the order of the structure's list, and are given only where an element's atoms differ by 0.05 e or more.", "A Bader charge is not an oxidation state: in a salt it's usually smaller, and in an alloy it also counts how the atoms share the space.", "Our own script averages the atoms' charges, and gives any maximum of the density on a bond between two like atoms of a non-metal or metalloid to those atoms.", "Electrons between the atoms, as in an electride, count as an atom's unless the density has a maximum there.", "The values leave out spin–orbit coupling.", "The remaining notes are on the crystal's structure and ground state.", "r²SCAN can give a metal moments that are too large, or that the real one lacks, and can choose the wrong order."], "values": {"mean_charges_e": {"Ni": 0.56, "Pt": -0.14, "Au": 0.01}, "charges_of_unlike_sites_e": {"Pt1": -0.16, "Pt2": -0.13, "Pt3": -0.18, "Pt4": -0.09}, "mean_basin_volumes_Å3": {"Ni": 9.9, "Pt": 15.9, "Au": 15.7}}, "structure": {"cell": {"a": 14.109, "b": 3.87, "c": 6.212, "beta": 106.05}, "sites": [["Ni", "4i", 0.2724, 0, 0.3602], ["Pt", "4i", 0.0991, 0, 0.4641], ["Pt", "4i", 0.1839, 0, 0.919], ["Pt", "4i", 0.3537, 0, 0.7924], ["Pt", "4i", 0.451, 0, 0.2769], ["Au", "2a", 0, 0, 0]], "relaxed_in": "r²SCAN", "starting_structure": "a calculated one from the Alexandria database"}, "ground_state": {"method": "r²SCAN", "program": "our DFT code", "energy_above_hull_meV_per_atom": 36, "magnetic_order": "ferromagnetic"}, "run_times": {"this_property": ["Our DFT code, r²SCAN single point with Bader charges (11 atoms, 588 k-points, spin-polarised): 71 s on 16 vCPUs (AMD EPYC)."]}}